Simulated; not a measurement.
{"formula": "AuIn2PuO8", "space_group": "C2/m", "property": "effective masses", "method": {"name": "r²SCAN without spin–orbit coupling or phonons, as the bare bands' conductivity masses, averaged over each edge's carriers at 300 K", "program": "The DFT code and BoltzTraP2 26.3.1"}, "notes": ["A carrier's mass is the harmonic mean over directions.", "The distance to the next band is the least at one k-point, among the states within 0.1 eV of the edge.", "The moments are held in their order, which a real crystal may have lost at 300 K. Another order, even of nearly the same energy, can halve or double a heavy mass.", "In reality an actinide's 5f bands are much changed by spin–orbit coupling and by correlation, which are left out, so the figures for any edge that is made of them are only a rough guide.", "The remaining notes are on the crystal's structure and ground state.", "A partly filled 5f shell has several states in r²SCAN, and a calculation can end in one that is up to 0.1 eV per atom above the lowest, with another gap and another ranking of the magnetic orders.", "r²SCAN puts the filled 5f levels of plutonium too high and the empty ones too low, so the real gap may be much wider than r²SCAN's, as it was by 1.5 to 2 eV in our tests of three dioxides.", "r²SCAN can choose the wrong magnetic order, or give one to a crystal that really has none."], "caution": "Some of these results are doubtful; see the notes after them.", "structure": {"cell": {"a": 7.199, "b": 6.665, "c": 6.76, "beta": 97.07}, "sites": [["Au", "2a", 0, 0, 0], ["In", "4i", 0.4684, 0, 0.2383], ["Pu", "2c", 0, 0, 0.5], ["O", "4g", 0, 0.3008, 0], ["O", "4h", 0, 0.3027, 0.5], ["O", "4i", 0.1721, 0, 0.2526], ["O", "4i", 0.213, 0, 0.6764]], "relaxed_in": "r²SCAN", "starting_structure": "a calculated one from the Alexandria database"}, "values": {"electron_mass_mₑ": 3.2, "electron_masses_by_direction_mₑ": {"along b": 1.9, "at 2° from the normal to the ab plane": 3.2, "at 2° from a": 13}, "electron_density_of_states_mass_mₑ": 7.6, "effective_density_of_conduction_states_at_300_K_per_cm3": 5.3e+20, "distance_to_the_next_conduction_band_of_its_spin_eV": 0.08, "hole_mass_mₑ": 3.6, "hole_masses_by_direction_mₑ": {"along b": 1.4, "at 3° from the normal to the bc plane": 10, "at 3° from c": 38}, "hole_density_of_states_mass_mₑ": 5.6, "effective_density_of_valence_states_at_300_K_per_cm3": 3.3e+20, "distance_to_the_next_valence_band_of_its_spin_eV": 0.11}, "ground_state": {"method": "r²SCAN", "program": "dft", "energy_above_hull_meV_per_atom": 81, "magnetic_order": "antiferromagnetic"}, "notes_on_the_results": {"notes": ["The gap of these bands, 0.77 eV, is well under HSE06's, 2.04, so their edges may be other states than the real ones, or have other shapes.", "The magnetic cell is twice as large as the crystal's primitive cell. That folds the bands, so the next band can be the same one, brought from another wavevector.", "The remaining notes are on the crystal's structure and ground state.", "The ground state's moments on plutonium are the spins alone, without the orbital moments that spin–orbit coupling brings. The real moments on plutonium, and their order, may be quite different, or they may vanish."], "on_the_method": {"known_error": "We have no test on magnets or on bands as narrow as its electrons' and holes', whose masses depend strongly on the functional, and whose real carriers often hop as small polarons."}}, "run_times": {"this_property": ["r²SCAN single point with band energies, 6 runs (24 atoms, 128 k-points, spin-polarised): from 1.9 min (bands at 1 k-point) to 4.7 min (bands at 320 k-points) on 16 vCPUs (Intel Xeon), summing to 20 min.", "BoltzTraP2, band interpolation and Boltzmann transport (24 atoms, 12 bands, 614 irreducible k-points): 11 s on 4 vCPUs (Intel Xeon).", "Together these used 5.4 vCPU-hours."]}}